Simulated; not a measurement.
{"formula": "VS", "space_group": "P6_3/mmc", "property": "magnetocrystalline anisotropy and orbital moments", "method": {"name": "r²SCAN with spin–orbit coupling, in the projected form, by second variation, without the spins' canting", "program": "dft", "known_error": "On insulators with first-row d³ or high-spin d⁵ ions in our tests, it missed the measured anisotropy by up to 0.35 meV per magnetic atom. On eight of those in the DFT code, second variation missed by up to 0.13 meV, which was half of that crystal's measured value, and gave the wrong sign for one with a tiny anisotropy. r²SCAN has no unique form for spins that can tilt. On 60 random magnets with small cells, in the DFT code but with older PAW data and coarser k-meshes, the spin–orbit part in its multicollinear form, which we trust less, differed from the projected form's by a median of 21%, and had the other sign for 6."}, "notes": ["These values belong to the calculated collinear order, which may well not be the real one, and another order would have others.", "The anisotropy is for 0 K, and includes the dipolar energy. We haven't tested the orbital moments against measurements.", "The remaining notes are on the crystal's structure and ground state.", "A non-collinear magnetic order, of which none was calculated, may be lower.", "r²SCAN can choose the wrong magnetic order, or give one to a crystal that really has none."], "caution": "The crystal's structure or ground state is in some doubt; see the notes after the results.", "values": {"anisotropy_constant_MJ_per_m3": -0.2, "anisotropy_energy_meV_per_magnetic_atom": -0.04, "easy_plane_at_right_angles_to": "c", "direction_is_clear_of_the_known_error": false, "orbital_moments_μB": {"spins along c": {"V": -0.022}, "spins along [120]": {"V": -0.019}}}, "structure": {"cell": {"a": 3.518, "c": 5.848}, "sites": [["V", "2a", 0, 0, 0], ["S", "2c", "1/3", "2/3", 0.25]], "relaxed_in": "r²SCAN", "starting_structure": "a calculated one from the Materials Project"}, "ground_state": {"method": "r²SCAN", "program": "dft", "energy_above_hull_meV_per_atom": 0, "magnetic_order": "antiferromagnetic"}, "notes_on_the_results": {"notes": ["In the calculated order, spins are opposed in all of the V–V pairs at 2.92 Å and in 2/3 at 3.52 Å. The real crystal's pattern can be another.", "Spin–orbit coupling is added to the collinear state by second variation. In r²SCAN the spin moments within atomic spheres are V ±2.22 μB. Without spin–orbit coupling, and on a rough k-mesh, the gap is about 1.3 eV.", "The spins come out lying in the plane at right angles to c. Along c they cost 0.0396 meV per magnetic atom more, so K = −0.202 MJ/m³, to within about 0.001 from the k-points and their smearing. K is less than semilocal functionals usually miss by in an insulator, so which direction is easier isn't settled. The order has less symmetry than the crystal, and this is for the domain whose spins are reversed by the shortest step along [110] and kept by that along a.", "In meV per magnetic atom, the energy along [120] less that along c is made of −0.0133 from spin–orbit coupling in second variation and −0.0263 from the dipolar fields between the atoms (without a sample's shape). Half the change in each element's spin–orbit energy is V −0.0113, S −0.0019. That splits what two elements cause together equally between them, and would add up to the first part if second order were exact.", "Orbital moments are means over a site's atoms, projected on orthogonalised (Löwdin) atomic orbitals, in second variation, and positive where parallel to the atom's spin.", "The dipolar part is summed over the spin density of the run without spin–orbit coupling. It leaves out each atom's field on itself, taking an atom to be all the points that lie nearest to it. With touching spheres as the atoms, it would be −0.0284 meV per magnetic atom, in place of −0.0263.", "In its projected form, r²SCAN sees the spin density only along the direction that is being tested, so a tilt of the spins away from that direction has no exchange field. Symmetry lets the spins cant when they lie along some of these directions. The projected form leaves out the energy of that canting, which can exceed the whole anisotropy, and reverse its sign. Second variation in the multicollinear form, which includes canting but can also give an ion a false anisotropy, above all one of spin ½, would make the whole energy along [120] less that along c −0.053 meV per magnetic atom, in place of −0.040.", "The finest k-mesh has 432 points, with a smearing of 0.05 eV. The directions are compared by their free energies at that smearing. The PAW data and the cutoff, of 429 eV, are the defaults of the DFT code.", "The remaining notes are on the crystal's structure and ground state.", "In its magnetic order, a distortion strains the crystal by up to 1.0% and shifts atoms by up to 0.09 Å, which is averaged out in the structure that is given.", "Without a U, the gap in r²SCAN of a compound with moments on an open d shell can be several times too narrow."]}, "run_times": {"this_property": ["r²SCAN single point (16 atoms, 54 k-points, spin-polarised): 17 s on 4 vCPUs (Intel Xeon).", "NumPy and SciPy, dipolar sum over the spin density: 7 s on 4 vCPUs (Intel Xeon).", "r²SCAN single point with force-theorem magnetic anisotropy, continued from the converged state, 2 runs (16 atoms, 54 k-points, 432-point k-mesh for the non-self-consistent bands, spin-polarised): 4.0 to 5.2 min each on 4 vCPUs (Intel Xeon).", "Together these used 39 vCPU-minutes."]}}